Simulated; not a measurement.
{"formula": "AgAsF6", "space_group": "P-31c", "property": "elastic stiffness", "method": {"name": "r²SCAN, from the stresses under strains of about 1% with the atoms relaxed, at 0 K", "program": "dft", "known_error": "In our tests of r²SCAN on semiconductors and insulators without moments, the bulk modulus was typically 6% from the measured one (167 crystals), and the shear modulus 4%, mostly too high (57)."}, "notes": ["The constants are the independent ones, in Voigt's notation, with x along a and y in the plane of a and b.", "The first three moduli are a polycrystal's, as Hill's means of Reuss's and Voigt's bounds, and they give the sound speeds and the Debye temperature. The hydrostatic bulk modulus is a single crystal's, in the limit of zero pressure. The minimum conductivity is Cahill's estimate of what vibrations alone would carry in the same solid fully disordered, at high temperature, and isn't the crystal's.", "An elastically stable crystal can still have unstable vibrations.", "The remaining notes are on the crystal's structure and ground state.", "r²SCAN puts Cu's and Ag's filled d levels too high, so such a compound's gap is typically 1 to 2 eV too narrow, and can close."], "caution": "Some of these results are doubtful; see the notes after them.", "values": {"bulk_modulus_GPa": 16.2, "shear_modulus_GPa": 5.4, "young_modulus_GPa": 14.5, "poisson_ratio": 0.35, "elastically_stable": true, "elastic_constants_GPa": {"C11": 24.7, "C12": 11.7, "C13": 11.5, "C33": 27.4, "C44": 9.2, "C15": -6.3}, "density_g_per_cm3": 4.38, "hydrostatic_bulk_modulus_GPa": 16.2, "bulk_modulus_bounds_GPa": [16.2, 16.2], "shear_modulus_bounds_GPa": [2.9, 7.8], "universal_anisotropy_index": 8.3, "bulk_over_shear_modulus": 3.03, "young_moduli_along_x_y_z_GPa": [7.5, 7.5, 20.1], "linear_compressibilities_along_x_y_z_per_TPa": [21.7, 21.7, 18.3], "longitudinal_sound_speed_km_per_s": 2.31, "transverse_sound_speed_km_per_s": 1.11, "mean_sound_speed_km_per_s": 1.24, "debye_temperature_K": 153, "minimum_lattice_thermal_conductivity_W_per_m_K": 0.43}, "structure": {"cell": {"a": 5.153, "c": 9.784}, "sites": [["Ag", "2c", "1/3", "2/3", 0.25], ["As", "2b", 0, 0, 0], ["F", "12i", 0.0349, 0.2918, 0.603]], "relaxed_in": "r²SCAN", "starting_structure": "a calculated one from the Alexandria database"}, "ground_state": {"method": "r²SCAN", "program": "dft", "energy_above_hull_meV_per_atom": 0, "magnetic_order": "none"}, "notes_on_the_results": {"notes": ["The crystal is so anisotropic that its polycrystal's shear modulus, and what follows from that, is only a rough guide."]}, "run_times": {"this_property": ["r²SCAN relaxation in a fixed cell for the elastic constants, 5 runs (16 atoms, 108 k-points): from 5 s (1 step) to 22 s (5 steps) on 16 vCPUs, summing to 70 s."]}}